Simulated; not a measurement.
{"formula": "MnZnSb", "space_group": "P2_1/m", "property": "plasma frequency and Fermi velocity", "method": {"name": "r²SCAN", "program": "The DFT code and BoltzTraP2 26.3.1", "known_error": "In our tests on 28 metals, its plasma frequencies missed the measured ones by 13% in the median and were mostly too high, most of all in the magnets Fe and FeSn, at 1.7 and 2.6 times the measured."}, "notes": ["BoltzTraP2 interpolated the bands from 14220 irreducible k-points. The sums over the Fermi surface are at 300 K, without spin–orbit coupling. The plasma frequency is Drude's, unscreened. All electrons are taken to have one mean free path λ, which isn't calculated. Correlations that make electrons heavier are left out.", "These are the figures of the magnetic order that is given, and can change much with that order.", "The remaining notes are on the crystal's structure and ground state.", "r²SCAN can give a metal moments that are too large, or that the real one lacks, and can choose the wrong order.", "r²SCAN's large moments on Mn made several metals' volumes over 5% too large in our tests."], "caution": "The crystal's structure or ground state is in some doubt; see the notes after the results.", "structure": {"cell": {"a": 4.337, "b": 4.227, "c": 6.192, "beta": 91.81}, "sites": [["Mn", "2e", 0.2269, 0.25, 0.4994], ["Zn", "2e", 0.7369, 0.25, 0.2258], ["Sb", "2e", 0.7242, 0.25, 0.7881]], "relaxed_in": "r²SCAN", "starting_structure": "a calculated one from the Open Quantum Materials Database"}, "values": {"plasma_frequency_eV": 2.28, "rms_fermi_velocity_1e5_m_per_s": 3.02, "resistivity_times_mean_free_path_1e-16_ohm_m2": 32.9, "lowest_plasma_frequency_eV": 1.72, "highest_plasma_frequency_eV": 2.9, "resistivity_times_mean_free_path_along_best_axis_1e-16_ohm_m2": 19.3, "resistivity_times_mean_free_path_along_worst_axis_1e-16_ohm_m2": 62.1}, "ground_state": {"method": "r²SCAN", "program": "dft", "energy_above_hull_meV_per_atom": 38, "magnetic_order": "antiferromagnetic"}, "notes_on_the_results": {"notes": ["The plasma frequency is 2.90 eV along b, 2.04 at 9° from [10−1] and 1.72 at 11° from [101], with a root mean square of 2.28. On their own k-mesh, these sums have 0.41 states per eV and atom at the Fermi level.", "The resistivity times λ is 19.3 × 10⁻¹⁶ Ω m² along b, 43.1 at 18° from [10−1] and 62.1 at 2° from [101], with a harmonic mean of 32.9.", "The remaining notes are on the crystal's structure and ground state.", "The crystal's relaxation began in space group P4/nmm with 6 atoms in the primitive cell, and didn't keep that symmetry.", "Against the structure on which the magnetic orders were first compared, the lowest one's relaxation strains the crystal by up to 3.0% and shifts atoms by up to 0.11 Å."]}, "run_times": {"this_property": ["r²SCAN single point with band energies, 36 runs (12 atoms, 432 k-points, spin-polarised): from 30 s (bands at 95 k-points) to 77 s (bands at 790 k-points) on 16 vCPUs (AMD EPYC), summing to 37 min.", "BoltzTraP2, band interpolation and Boltzmann transport, 4 runs (12 atoms): from 4 s (8 bands, 95 irreducible k-points) to 17 s (10 bands, 1,826 irreducible k-points) on 4 vCPUs (AMD EPYC), summing to 31 s.", "BoltzTraP2, band interpolation and Boltzmann transport, 2 runs (12 atoms, 10 bands): 74 s (5,146 irreducible k-points) and 10 min (14,220 irreducible k-points) on 32 vCPUs (AMD EPYC).", "Together these used 16 vCPU-hours."]}}